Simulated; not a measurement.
{"formula": "ZnTe", "space_group": "F-43m", "property": "point defect", "of": {"defect": "In on Zn's site"}, "method": {"name": "DD-RSH-CAM supercell at one k-point, with the atoms held where r²SCAN+rVV10 left them after a search in PBEsol, and corrected for its size", "program": "VASP 6.6.1, with our DFT code for the band gap and the permittivities, and pydefect 0.10.1 for the correction", "known_error": "Seventeen donors' levels were 0.19 eV from measured ones on average, but the six deeper than 0.1 eV were 0.4 off and the worst 1.7."}, "notes": ["Charges from +1 to −1 were calculated, in a supercell of 54 atoms whose images lie 12.9 Å apart. There, at one mean-value k-point, away from Γ, VASP relaxed ten defect structures with PBEsol, and then, with r²SCAN+rVV10, the best at each charge that the defect held. A relaxation stops, often at its first step in the second functional, once it is predicted to gain under 4 meV more in the first or 8 meV in the second, and that gain is counted. One that runs out of steps may have up to 50 meV left. The size correction (after Kumagai and Oba) uses a static permittivity of 10.3.", "VASP then ran DD-RSH-CAM on four of the defect's structures and on the perfect cell, with the atoms held. Those are the states that were stable in r²SCAN or might become so, and the hybrid hasn't tested any other charge. The valence-band top is the perfect cell's highest level, moved by r²SCAN's step from its k-point to the true top, and the gap of 2.8 eV is DD-RSH-CAM's by our DFT code. These values leave out spin–orbit coupling, which narrows the ground state's gap by 0.28 eV. DD-RSH-CAM's share of exact exchange falls from 100% at short range to 13% at long range, which is the inverse of the crystal's electronic permittivity, and is half way between at 0.4 Å.", "Only the nearest neighbours are listed, so longer bonds may be left out.", "The remaining notes are on the crystal's structure and ground state.", "The gap in r²SCAN+rVV10 is typically 20 to 30% too narrow, by our tests.", "With spin–orbit coupling a gap in r²SCAN+rVV10 is usually too narrow, so it needn't be nearer the real one than the gap without."], "structure": {"cell": {"a": 6.082}, "sites": [["Zn", "4a", 0, 0, 0], ["Te", "4c", 0.25, 0.25, 0.25]], "relaxed_in": "r²SCAN+rVV10", "starting_structure": "a calculated one from the Materials Project"}, "values": {"host_band_gap_eV": 2.8, "stable_charges": [1, -1], "transition_levels": [{"charges": "+1/-1", "above_valence_band_eV": 2.2, "below_conduction_band_eV": 0.6}]}, "ground_state": {"method": "r²SCAN+rVV10", "program": "our DFT code", "energy_above_hull_meV_per_atom": 0, "magnetic_order": "none"}, "notes_on_the_results": {"notes": ["As the Fermi level rises through the gap, the defect's charge goes from +1 to −1. (+1/−1) lies 2.20 eV above the valence-band top and 0.60 eV below the conduction-band bottom. It takes more than one electron at once (negative U), and there the charge 0 lies 0.20 eV higher.", "Counting from the valence-band top, the study from r²SCAN+rVV10's energies, in HSE06's gap of 2.3 eV, has (+1/−1) at 1.87 eV. That puts (+1/−1) 0.45 eV below HSE06's conduction-band bottom.", "At a charge of +1, it has 4 Te at 2.75 to 2.78 Å, where Zn had 4 Te at 2.63 Å. At a charge of −1, it has 6 Te at 2.93 to 3.52 Å and 3 Zn at 3.06 to 3.09 Å, where Zn had 4 Te at 2.63 Å (of which 1 Te is now 4.05 Å away), and lies 1.9 Å off the site.", "The remaining notes are on the crystal's structure and ground state.", "The crystal's relaxation began in space group P3_1 with 6 atoms in the primitive cell, and ended within 0.03 Å of the higher symmetry of space group F-43m."]}, "run_times": {"this_property": ["Our DFT code, r²SCAN DFPT permittivity and Born charges with their ground state (2 atoms, 7×7×7 k-mesh, further k-points of its own for the field's response): 13 s on 4 vCPUs (AMD EPYC).", "Our DFT code, RPA@r²SCAN dielectric matrix at one q-point with its ground state (2 atoms, 2×2×2 k-mesh, 505 empty bands, 150 eV screening cutoff): 4 s on 4 vCPUs (AMD EPYC).", "Our DFT code, DD-RSH-CAM single point (2 atoms, 6×6×6 k-mesh): 8 s on 16 vCPUs (AMD EPYC).", "Our DFT code, DD-RSH-CAM's screened stand-in single point with band energies (2 atoms, 6×6×6 k-mesh, bands at 3 k-points): 17 s on 16 vCPUs (AMD EPYC).", "Our DFT code, r²SCAN single point, 2 runs (2 atoms): 4 s (6×6×6 k-mesh) and 6 s (9×9×9 k-mesh) on 4 vCPUs.", "Our DFT code, r²SCAN single point with band energies, 3 runs (2 atoms): from 5 s (7×7×7 k-mesh, bands at 4 k-points) to 7 s (6×6×6 k-mesh, bands at 45 k-points) on 4 vCPUs (AMD EPYC), summing to 18 s.", "Our DFT code, HSE06 single point with band energies (2 atoms, 6×6×6 k-mesh, bands at 3 k-points): 13 s on 16 vCPUs (AMD EPYC).", "Our DFT code, r²SCAN DFPT Γ-point phonons, permittivity and Born charges with their ground state (2 atoms, 7×7×7 k-mesh, further k-points of its own for the field's response): 16 s on 4 vCPUs (AMD EPYC).", "pydefect, finite-size charge corrections, 16 runs: 2 to 4 s each on 4 vCPUs, summing to 40 s.", "Its runs, timed or not, include those on the perfect crystal, and the semilocal search for the defect's structures."]}}